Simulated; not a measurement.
{"material": "amorphous Hf₀.₉Tb₀.₁O₁.₉₅ on monolayer WSe₂", "family": "amorphous insulators on monolayer channels", "design": {"channel": "WSe2", "host": "Hf", "guest": "Tb", "share": 0.1, "nitrogen": 0}, "what": "one periodic stack of amorphous Hf₀.₉Tb₀.₁O₁.₉₅ and monolayer WSe₂, with two interfaces", "formula": "Hf36Tb4W12H8O82Se24", "method": "A stack is periodic, with one perfect trigonal prismatic sheet of 12 formula units between the two faces of a film of the insulator. The film was melted and quenched alone by the learned potential PET-MAD, with every mass set to 25 u, and four hydrogens on each face, which extra anions balance (two H₂O in an oxide). Restraints kept it within 21 Å, the anions apart, and each hydrogen on an anion near its face. That potential, with D3's dispersion, laid the sheet on the film and set the stack's height. Then r²SCAN+rVV10 relaxed its atoms for up to about eight steps at Γ, and r²SCAN at one other k-point lined up the sheet and the film's middle by the potentials at their atoms. The insulator's edges are medians over 6 cells of the glass alone, which PET-MAD quenched and r²SCAN relaxed. They are from PBE0 with 1/ε∞ of exact exchange, in one snapshot of PET-MAD's zero-point and 300 K vibrations. The sheet is cut from the 2H crystal, as r²SCAN+rVV10 relaxes that. Its edges are the free sheet's in HSE06, each moved as spin–orbit coupling moves r²SCAN's. The code is our DFT code, but for the crystal, the spin–orbit shifts and the glass's ε∞, which are VASP's.", "check_against_measurements": {"summary": "This method failed its check, against 20 barriers for holes by photoemission on MoS₂ and WS₂ of one or more layers. A change of insulator was 1.31 eV off (root mean square), where 0.5 was allowed and predicting no change gives 1.28. The values were 1.0 eV off, and the worst, one each of TiO₂ and ZnO, 2.5 eV. Three changes of channel on silica were 0.95 eV off, against 0.57. Six conduction edges by internal photoemission were from 0.4 eV too low to 1.4 eV too high. These figures are from before hydrogen was tethered to the anions in the melt. The channel's gap, which the barrier for electrons subtracts, is unchecked, as are the density, the permittivity and the bonds.", "properties": {}}, "known_limit": "Where our DFT code holds a lanthanide's 4f shell in the core, it uses pslibrary's PAW files with an added f projector. That projector was set by agreement with VASP, so a repeat in VASP isn't wholly independent.", "caveats": ["The barriers rest on the dipoles of the film's faces, which the potential and the assumed amount of hydrogen set, and the standard errors leave that out. The potential feels no long-range field, and nothing keeps a film unpolarised. So a stack's barriers are for the film's middle, between faces whose own can differ by 2 eV. An insulator that is grown on a sheet may meet it quite differently, and its screening of the sheet's gap isn't included.", "A stack has a gap if r²SCAN gives it over 0.3 eV at its one k-point. The others are averaged in, and the mean is unsound if they are the majority.", "The learned potential treated Tb as Y. DFT has Tb with its 4f shell in the core, so the edges leave out any 4f levels.", "By our own rule, a cell is partly crystallised if its cations' strongest Bragg peak is over half a perfect crystal's. Glassy ones have 0.15 to 0.4 of it, and some lie between.", "The hybrid's gaps of these glasses can miss those of real films by about 2 eV either way. Silica's is 9.9 eV against a measured 8.9 (Afanas'ev and Stesmans, 2000).", "The quick quench leaves defects in some films, such as molecules of water, or silicon with under four anions."], "this_stack": {"electron_barrier_ev": 1.216, "hole_barrier_ev": 3.011, "r2scan_gap_at_one_k_point_ev": 2.283}, "mean_of_all_stacks": {"electron_barrier_ev": 1.515, "hole_barrier_ev": 2.712, "percent_with_a_gap": 100.0}, "partly_crystallised": false, "strongest_bragg_peak_of_the_cations": 0.306, "closest_pair_across_without_hydrogen": {"atoms": "Se–O", "angstrom": 3.26}, "hydrogens_on_no_anion": 0, "oxygens_with_two_or_more_hydrogens": 0, "quench_ps": 14.1, "structure_from_learned_potential": {"lattice_angstrom": [[11.424, 0.0, 0.0], [-5.712, 9.894, 0.0], [0.0, 0.0, 23.885]], "sites_fractional": [["W", 0.1704, 0.6835, 0.0727], ["Se", 0.8378, 0.3503, 0.0047], ["Se", 0.8378, 0.3493, 0.1428], ["W", 0.3375, 0.0173, 0.0732], ["Se", 0.0022, 0.6821, 0.0041], ["Se", 0.0044, 0.6831, 0.1429], ["W", 0.1709, 0.1828, 0.0724], ["Se", 0.8374, 0.8489, 0.0031], ["Se", 0.8368, 0.8492, 0.1428], ["W", 0.3377, 0.5167, 0.0721], ["Se", 0.0043, 0.1829, 0.0028], ["Se", 0.0048, 0.1831, 0.1424], ["W", 0.5044, 0.8492, 0.0728], ["Se", 0.1703, 0.5167, 0.0029], ["Se", 0.1717, 0.5179, 0.1414], ["W", 0.5038, 0.3497, 0.0728], ["Se", 0.1706, 0.0153, 0.0032], ["Se", 0.1709, 0.0171, 0.1427], ["W", 0.6703, 0.6824, 0.0729], ["Se", 0.3375, 0.3493, 0.0025], ["Se", 0.337, 0.3506, 0.1414], ["W", 0.8384, 0.0158, 0.0725], ["Se", 0.5047, 0.6836, 0.0029], ["Se", 0.5035, 0.6825, 0.1424], ["W", 0.6702, 0.1827, 0.0733], ["Se", 0.3375, 0.8507, 0.0037], ["Se", 0.3376, 0.85, 0.1423], ["W", 0.836, 0.5166, 0.0737], ["Se", 0.5042, 0.1827, 0.0034], ["Se", 0.5042, 0.1836, 0.1428], ["W", 0.0037, 0.8497, 0.0733], ["Se", 0.6704, 0.516, 0.0031], ["Se", 0.6694, 0.5161, 0.1429], ["W", 0.0051, 0.3496, 0.0729], ["Se", 0.6708, 0.0159, 0.0034], ["Se", 0.6725, 0.0162, 0.1415], ["O", 0.7248, 0.1515, 0.355], ["O", 0.5951, 0.7085, 0.7584], ["O", 0.4746, 0.3919, 0.807], ["Hf", 0.1088, 0.1763, 0.4269], ["O", 0.0736, 0.4131, 0.7083], ["O", 0.2744, 0.1563, 0.4707], ["O", 0.4814, 0.0788, 0.499], ["O", 0.4752, 0.1886, 0.6703], ["Tb", 0.3649, 0.834, 0.453], ["O", 0.0065, 0.0216, 0.4817], ["O", 0.7616, 0.8515, 0.5363], ["O", 0.5906, 0.9244, 0.8131], ["Hf", 0.9076, 0.6504, 0.7079], ["O", 0.5021, 0.2177, 0.341], ["O", 0.7931, 0.6241, 0.8582], ["Tb", 0.722, 0.9341, 0.7362], ["Hf", 0.5162, 0.2803, 0.7482], ["O", 0.2592, 0.6898, 0.6199], ["O", 0.0077, 0.8015, 0.47], ["O", 0.14, 0.2086, 0.7061], ["O", 0.6098, 0.0223, 0.5856], ["Hf", 0.1523, 0.9738, 0.5103], ["Hf", 0.4867, 0.7406, 0.3307], ["Hf", 0.2595, 0.5648, 0.5599], ["O", 0.6706, 0.5112, 0.2889], ["O", 0.3088, 0.7576, 0.7624], ["Hf", 0.8732, 0.8999, 0.6114], ["Hf", 0.4632, 0.1931, 0.4367], ["O", 0.1474, 0.4179, 0.2645], ["O", 0.5401, 0.5865, 0.4728], ["Hf", 0.5909, 0.6564, 0.5533], ["O", 0.9166, 0.0958, 0.5975], ["O", 0.4848, 0.5618, 0.3412], ["O", 0.976, 0.4752, 0.417], ["Hf", 0.1553, 0.2622, 0.295], ["O", 0.6239, 0.5386, 0.6148], ["O", 0.3012, 0.1542, 0.7516], ["Hf", 0.497, 0.3857, 0.3179], ["Hf", 0.8039, 0.5208, 0.5829], ["O", 0.124, 0.7492, 0.8821], ["Hf", 0.8699, 0.3509, 0.7239], ["O", 0.9636, 0.1082, 0.2894], ["O", 0.3312, 0.2934, 0.2695], ["O", 0.3733, 0.6619, 0.4045], ["O", 0.1664, 0.7629, 0.4109], ["Hf", 0.3336, 0.3075, 0.5367], ["O", 0.6985, 0.5638, 0.7349], ["O", 0.2374, 0.3588, 0.4774], ["Hf", 0.48, 0.836, 0.6256], ["O", 0.8593, 0.2448, 0.6545], ["O", 0.4637, 0.7432, 0.5481], ["O", 0.5406, 0.9301, 0.6992], ["O", 0.8835, 0.7221, 0.6366], ["O", 0.2043, 0.249, 0.6039], ["O", 0.8076, 0.1614, 0.762], ["Hf", 0.6281, 0.5873, 0.817], ["O", 0.3675, 0.938, 0.6255], ["Hf", 0.4407, 0.7225, 0.8141], ["O", 0.3927, 0.4941, 0.5679], ["Hf", 0.9743, 0.676, 0.8316], ["Hf", 0.6544, 0.1248, 0.8135], ["Tb", 0.7839, 0.7116, 0.3248], ["O", 0.5178, 0.3381, 0.5148], ["Hf", 0.7919, 0.1784, 0.5745], ["O", 0.9463, 0.1837, 0.3987], ["O", 0.9958, 0.793, 0.3172], ["O", 0.0938, 0.4074, 0.5885], ["O", 0.1756, 0.9723, 0.6805], ["O", 0.1428, 0.0648, 0.3714], ["Hf", 0.147, 0.8043, 0.6118], ["O", 0.949, 0.5408, 0.7734], ["O", 0.2246, 0.3381, 0.3701], ["Hf", 0.3798, 0.4965, 0.418], ["O", 0.2034, 0.6179, 0.4925], ["O", 0.6679, 0.3101, 0.4296], ["O", 0.1079, 0.7049, 0.6881], ["Hf", 0.0351, 0.626, 0.473], ["Hf", 0.051, 0.2659, 0.6438], ["O", 0.3339, 0.7182, 0.8809], ["Hf", 0.1611, 0.8971, 0.357], ["O", 0.5252, 0.6419, 0.8629], ["O", 0.8405, 0.2194, 0.4969], ["Hf", 0.5557, 0.585, 0.6837], ["O", 0.9121, 0.9598, 0.694], ["O", 0.369, 0.0084, 0.4011], ["O", 0.4159, 0.3825, 0.6998], ["O", 0.5722, 0.0076, 0.2619], ["O", 0.4849, 0.3833, 0.4073], ["Hf", 0.671, 0.4868, 0.4608], ["O", 0.3032, 0.5226, 0.7742], ["O", 0.657, 0.7869, 0.6375], ["Hf", 0.501, 0.1288, 0.5795], ["Hf", 0.2764, 0.3309, 0.7734], ["O", 0.8227, 0.9009, 0.3946], ["O", 0.7118, 0.1976, 0.8866], ["Hf", 0.229, 0.6065, 0.7071], ["O", 0.6956, 0.2925, 0.5826], ["O", 0.054, 0.9227, 0.5816], ["O", 0.8844, 0.9594, 0.8015], ["O", 0.8429, 0.474, 0.6668], ["O", 0.0089, 0.6358, 0.5685], ["O", 0.4055, 0.6349, 0.671], ["O", 0.7507, 0.6319, 0.5254], ["O", 0.3087, 0.9267, 0.2987], ["O", 0.3214, 0.1304, 0.5767], ["O", 0.0035, 0.8103, 0.7718], ["O", 0.7743, 0.6474, 0.4118], ["O", 0.2272, 0.8542, 0.5285], ["Hf", 0.0612, 0.022, 0.7554], ["O", 0.6822, 0.8379, 0.3042], ["Hf", 0.8367, 0.2876, 0.4228], ["O", 0.1285, 0.1786, 0.8122], ["Hf", 0.5157, 0.0515, 0.3329], ["O", 0.6996, 0.3121, 0.7682], ["Hf", 0.2835, 0.171, 0.6604], ["Hf", 0.8444, 0.8227, 0.4648], ["O", 0.4775, 0.1012, 0.7868], ["O", 0.5228, 0.9038, 0.3776], ["O", 0.8341, 0.4847, 0.5002], ["O", 0.355, 0.7083, 0.2711], ["Hf", 0.8101, 0.0305, 0.3411], ["Tb", 0.3559, 0.9542, 0.7225], ["H", 0.5209, 0.9507, 0.2312], ["H", 0.067, 0.4248, 0.2645], ["H", 0.2967, 0.8522, 0.2751], ["H", 0.284, 0.6159, 0.2638], ["H", 0.9035, 0.0207, 0.8323], ["H", 0.7556, 0.248, 0.9198], ["H", 0.3533, 0.6845, 0.9145], ["H", 0.2076, 0.7428, 0.8847]]}, "structure_after_r2scan": {"lattice_angstrom": [[11.424, 0.0, 0.0], [-5.712, 9.894, 0.0], [0.0, 0.0, 23.885]], "sites_fractional": [["W", 0.1502, 0.723, 0.0798], ["Se", 0.8179, 0.3906, 0.0097], ["Se", 0.8181, 0.3907, 0.1494], ["W", 0.3179, 0.0574, 0.0803], ["Se", 0.9844, 0.7242, 0.0097], ["Se", 0.9839, 0.7234, 0.15], ["W", 0.1518, 0.2244, 0.08], ["Se", 0.819, 0.8906, 0.0093], ["Se", 0.8178, 0.8899, 0.1499], ["W", 0.3173, 0.5569, 0.0798], ["Se", 0.985, 0.2233, 0.0096], ["Se", 0.9839, 0.2232, 0.1493], ["W", 0.4847, 0.8907, 0.0802], ["Se", 0.1511, 0.5572, 0.0096], ["Se", 0.1506, 0.5565, 0.1497], ["W", 0.4848, 0.3908, 0.0797], ["Se", 0.1517, 0.0573, 0.0102], ["Se", 0.151, 0.0575, 0.1503], ["W", 0.6524, 0.7239, 0.0791], ["Se", 0.318, 0.3906, 0.0097], ["Se", 0.3188, 0.3918, 0.1497], ["W", 0.8181, 0.0564, 0.0795], ["Se", 0.4846, 0.7242, 0.0102], ["Se", 0.486, 0.7229, 0.1492], ["W", 0.6511, 0.2236, 0.0796], ["Se", 0.3175, 0.8904, 0.0102], ["Se", 0.3168, 0.8897, 0.1499], ["W", 0.8177, 0.5576, 0.0796], ["Se", 0.484, 0.2233, 0.0099], ["Se", 0.4854, 0.2243, 0.1499], ["W", 0.9847, 0.8905, 0.08], ["Se", 0.6511, 0.5566, 0.0092], ["Se", 0.6516, 0.5579, 0.1495], ["W", 0.9848, 0.3902, 0.0794], ["Se", 0.6505, 0.0558, 0.0099], ["Se", 0.6532, 0.0586, 0.1494], ["O", 0.7218, 0.1328, 0.3499], ["O", 0.5973, 0.6977, 0.7556], ["O", 0.4841, 0.3834, 0.8027], ["Hf", 0.1156, 0.1808, 0.4298], ["O", 0.0809, 0.4038, 0.7045], ["O", 0.2872, 0.1621, 0.4685], ["O", 0.4856, 0.0704, 0.4977], ["O", 0.4834, 0.1814, 0.6662], ["Tb", 0.3711, 0.8203, 0.4533], ["O", 0.0208, 0.021, 0.4816], ["O", 0.773, 0.8471, 0.5344], ["O", 0.5996, 0.9165, 0.8097], ["Hf", 0.919, 0.644, 0.7061], ["O", 0.504, 0.2024, 0.3426], ["O", 0.8006, 0.6122, 0.8538], ["Tb", 0.7265, 0.9243, 0.7319], ["Hf", 0.5213, 0.2664, 0.7453], ["O", 0.2656, 0.6777, 0.6155], ["O", 0.0358, 0.8159, 0.4551], ["O", 0.1506, 0.2025, 0.7032], ["O", 0.617, 0.0141, 0.5826], ["Hf", 0.1717, 0.9763, 0.5073], ["Hf", 0.4841, 0.7314, 0.3266], ["Hf", 0.2681, 0.5516, 0.5562], ["O", 0.6719, 0.4862, 0.288], ["O", 0.3155, 0.7465, 0.7605], ["Hf", 0.8847, 0.8931, 0.6087], ["Hf", 0.4712, 0.1856, 0.435], ["O", 0.1369, 0.3695, 0.2697], ["O", 0.5454, 0.5706, 0.4739], ["Hf", 0.6042, 0.6515, 0.5512], ["O", 0.9257, 0.0874, 0.5943], ["O", 0.5018, 0.5577, 0.3397], ["O", 0.9782, 0.4605, 0.4142], ["Hf", 0.1536, 0.2179, 0.3014], ["O", 0.6425, 0.5356, 0.6127], ["O", 0.3081, 0.1414, 0.7483], ["Hf", 0.497, 0.3697, 0.3174], ["Hf", 0.8129, 0.5133, 0.5802], ["O", 0.1166, 0.7077, 0.8859], ["Hf", 0.8776, 0.3412, 0.72], ["O", 0.9593, 0.0741, 0.2859], ["O", 0.3303, 0.266, 0.2705], ["O", 0.3822, 0.6519, 0.4025], ["O", 0.1751, 0.7401, 0.4067], ["Hf", 0.3497, 0.3083, 0.536], ["O", 0.7137, 0.5683, 0.731], ["O", 0.2503, 0.3657, 0.4803], ["Hf", 0.483, 0.8271, 0.6216], ["O", 0.8657, 0.2331, 0.6511], ["O", 0.4713, 0.7342, 0.544], ["O", 0.5428, 0.9205, 0.6952], ["O", 0.9059, 0.7205, 0.634], ["O", 0.212, 0.241, 0.6006], ["O", 0.8138, 0.1515, 0.7585], ["Hf", 0.6357, 0.579, 0.8139], ["O", 0.3718, 0.9285, 0.6215], ["Hf", 0.449, 0.7151, 0.8127], ["O", 0.4087, 0.4898, 0.5721], ["Hf", 0.9822, 0.6624, 0.8299], ["Hf", 0.6631, 0.1173, 0.8108], ["Tb", 0.7745, 0.6895, 0.3225], ["O", 0.5321, 0.332, 0.5159], ["Hf", 0.7998, 0.1669, 0.5699], ["O", 0.9586, 0.1802, 0.3915], ["O", 0.992, 0.7836, 0.3207], ["O", 0.1015, 0.3978, 0.5856], ["O", 0.1791, 0.9653, 0.6761], ["O", 0.1389, 0.0655, 0.3704], ["Hf", 0.1491, 0.7926, 0.6074], ["O", 0.9575, 0.5303, 0.7702], ["O", 0.2433, 0.3288, 0.3716], ["Hf", 0.3926, 0.4906, 0.4152], ["O", 0.2066, 0.6051, 0.4906], ["O", 0.6761, 0.3002, 0.4285], ["O", 0.1213, 0.7003, 0.6854], ["Hf", 0.0435, 0.6148, 0.4677], ["Hf", 0.0586, 0.2568, 0.641], ["O", 0.3496, 0.7226, 0.8801], ["Hf", 0.1483, 0.8818, 0.3649], ["O", 0.5336, 0.6331, 0.8603], ["O", 0.8445, 0.203, 0.491], ["Hf", 0.5631, 0.5772, 0.6808], ["O", 0.9221, 0.9552, 0.6907], ["O", 0.3627, 0.9958, 0.4031], ["O", 0.424, 0.3737, 0.6967], ["O", 0.5232, 0.9213, 0.2714], ["O", 0.4991, 0.3776, 0.4064], ["Hf", 0.6812, 0.4792, 0.4589], ["O", 0.309, 0.5121, 0.7716], ["O", 0.6678, 0.7786, 0.6356], ["Hf", 0.5116, 0.1241, 0.5778], ["Hf", 0.2841, 0.3217, 0.7708], ["O", 0.8185, 0.8943, 0.3983], ["O", 0.7241, 0.1977, 0.8828], ["Hf", 0.2369, 0.5974, 0.7044], ["O", 0.709, 0.284, 0.5796], ["O", 0.0618, 0.9143, 0.5755], ["O", 0.8885, 0.9429, 0.7975], ["O", 0.8539, 0.4683, 0.664], ["O", 0.0165, 0.6268, 0.5641], ["O", 0.4152, 0.6311, 0.6693], ["O", 0.7662, 0.6317, 0.5224], ["O", 0.2932, 0.926, 0.3021], ["O", 0.3298, 0.124, 0.5733], ["O", 0.0212, 0.8037, 0.7709], ["O", 0.785, 0.6419, 0.4113], ["O", 0.2313, 0.8442, 0.5247], ["Hf", 0.0685, 0.0117, 0.7525], ["O", 0.6847, 0.8238, 0.3043], ["Hf", 0.8389, 0.2723, 0.4168], ["O", 0.1362, 0.1676, 0.8086], ["Hf", 0.5027, 0.0276, 0.3334], ["O", 0.7062, 0.3029, 0.7638], ["Hf", 0.2906, 0.1627, 0.6571], ["Hf", 0.8596, 0.8203, 0.463], ["O", 0.4856, 0.0901, 0.7832], ["O", 0.5196, 0.8932, 0.3798], ["O", 0.8411, 0.4768, 0.498], ["O", 0.3383, 0.6532, 0.272], ["Hf", 0.8114, 0.0139, 0.3385], ["Tb", 0.3562, 0.9403, 0.7198], ["H", 0.502, 0.9045, 0.2321], ["H", 0.0533, 0.3685, 0.2633], ["H", 0.2695, 0.8729, 0.2683], ["H", 0.2667, 0.559, 0.2695], ["H", 0.9011, 0.9924, 0.8318], ["H", 0.7495, 0.2559, 0.9149], ["H", 0.3799, 0.7071, 0.9156], ["H", 0.2084, 0.7168, 0.8865]]}, "definitions": "The barrier for holes is the channel's valence edge less the insulator's, and that for electrons is the insulator's conduction edge less the channel's. By our own rule, the glass's valence edge passes over one filled level for every 20 anions, which in oxides usually puts it 0.2 to 0.7 eV under the highest, and with nitrogen can put it further. Its conduction edge passes over up to as many empty levels that are spread over fewer than ten atoms.", "run_times": ["r²SCAN and HSE06 on the channel in our DFT code, 2 runs (3 to 12 atoms): 24 to 45 s each on 16 vCPUs (AMD EPYC, Intel Xeon).", "melt, quench and vibrations of the glass with PET-MAD, 6 runs (106 atoms): 984 to 2,112 s each on 4 vCPUs (AMD EPYC, Intel Xeon).", "r²SCAN relaxation of the glass in our DFT code, 6 runs (106 atoms): 110 to 734 s each on 16 vCPUs (AMD EPYC).", "levels of the glass in our DFT code, once with HSE06 and twice with dielectric-dependent PBE0, 6 runs (106 atoms): 487 to 1,004 s each on 16 vCPUs (AMD EPYC, Intel Xeon).", "melt and quench of the film with PET-MAD, 16 runs (130 atoms): 1,144 to 5,688 s each on 4 vCPUs (AMD EPYC, Intel Xeon).", "relaxation of the sheet on the film with PET-MAD and D3, 16 runs (166 atoms): 250 to 602 s each on 4 vCPUs (AMD EPYC, Intel Xeon).", "r²SCAN+rVV10 relaxation of the stack in our DFT code, 16 runs (166 atoms): 117 to 175 s each on 16 vCPUs (AMD EPYC, Intel Xeon)."]}